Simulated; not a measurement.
{"material": "P6₃/mcm Zr₅Si₃(10-10) on Fm-3m YP(100)", "family": "joints between two conductors", "design": {"substrate": "YP", "film": "Zr5Si3", "fit": 1}, "method": "One abrupt interface between two stoichiometric slabs in vacuum, at 0 K, with the film strained to the substrate. Indices are on the axes of each space group's standard setting. Each crystal was relaxed beforehand in r²SCAN+rVV10 in VASP. The learned potential PET-MAD ranked its faces and endings, and with D3 chose the arrangement, and but for magnetic metals and some other magnets set the film's thinning and inner displacements and each slab's far face, which DFT holds as they are. r²SCAN+rVV10 in our DFT code (PAW, 480 eV, dipole correction) relaxed up to 6 Å on each side of the interface, and the same atoms of each slab alone, for up to three pairs of endings. The values are those of the pair with the highest work of separation less the cost of its two cuts, which is the potential's less what the bare slabs gain in DFT.", "check_against_measurements": {"summary": "The works were compared with published values for 30 pairs. The 6 pairs of solid elements, whose values rest on estimated surface energies, were 0.27 J/m² off (root mean square), but the 24 of a metal on a carbide, nitride or boride, mostly measured as liquid drops and then raised by 28% (the median by which the solid metals' calculated surface energies exceed their liquids' measured surface tensions), were 1.3 J/m² too high on average, and their differences hardly beat predicting none (1.15 against 1.26 J/m²). The work functions of 41 faces, nearly all of elements, were 0.31 eV off, and 0.11 eV too low on average. Works between other compounds, and the distance, are unchecked. About a fifth of the library was added after this comparison: most of its magnets, ordered alloys and semimetals, every crystal of over 24 atoms, and those with Pr, Nd or a noble gas.", "properties": {"work of separation": {"bar": "missed, with an error in a change of 1.18 J/m², against a bar of 0.45 and 1.44 for predicting no change", "least_change_taken_as_resolved": "1.45 J/m²"}, "contact potential": {"bar": "missed, with an error in a change of 0.41 eV, against a bar of 0.30 and 0.82 for predicting no change", "least_change_taken_as_resolved": "0.45 eV"}}}, "warnings": ["Nothing tests how far the two crystals would react in time, or whether this interface could be grown. Other faces, endings or oxygen contents can give very different values."], "caution": "Some of these results are doubtful; see the notes after them.", "substrate": {"formula": "YP", "space_group": "Fm-3m", "lattice_lengths_A": [5.67, 5.67, 5.67], "face": "(100)", "cells_in_the_ending": 1, "outer_planes_before_relaxing": "YP, YP at 2.8 Å", "on_the_relaxed_bare_face": "each element's outermost atom lies at a depth of 0.0 Å for P and 0.1 Å for Y", "bare_work_function_eV": 4.03}, "film": {"formula": "Zr5Si3", "space_group": "P6_3/mcm", "lattice_lengths_A": [7.985, 7.985, 5.552], "face": "(10-10)", "cells_in_the_ending": 1, "outer_planes_before_relaxing": "Zr₂, Zr₂ at 0.5 Å, Si₂ at 0.9 Å, Si₂ at 2.5 Å", "on_the_relaxed_bare_face": "each element's outermost atom lies at a depth of 0.0 Å for Zr and 0.7 Å for Si", "note": "The lattice lengths are the unstrained crystal's, and the bare levels the strained film's.", "bare_work_function_eV": 3.84}, "fit": "3 cells of Zr₅Si₃(10-10) on 8 of YP(100), with [1-210] along [011], in 128.6 Å² and 176 atoms; the film is strained by +0.4% and −3.7% in the plane and +0.9% along its normal", "values": {"work_of_separation_J_per_m2": 2.34, "shortest_distance_across_A": 2.66, "contact_potential_eV": -0.19}, "standard_errors": {"contact_potential_eV": 0.07}, "definitions": {"work_of_separation_J_per_m2": "The energy to part the interface into two relaxed slabs, with the film still strained.", "shortest_distance_across_A": "The shortest distance between an atom of the substrate and one of the film.", "contact_potential_eV": "The film's work function less the substrate's, on the bare faces that join.", "standard_errors": "Rough allowances for tied endings, a field in a slab, charge in r²SCAN's bands or a semimetal's gap on the k-mesh. They aren't statistical, and leave out the method's own error."}, "search": ["the learned potential PET-MAD, with D3's dispersion, relaxed 30 placings of 3 pairs of endings, and has a work of separation of 2.32 J/m² for this one", "YP ends, before relaxing and in one cell of its face, in YP, YP at 2.8 Å", "Zr₅Si₃ ends, before relaxing and in one cell of its face, in Zr₂, Zr₂ at 0.5 Å, Si₂ at 0.9 Å, Si₂ at 2.5 Å"], "other_endings": ["in the same DFT with Zr₅Si₃ ending in Si₂, Zr₂ at 0.4 Å, Zr₂ at 0.9 Å, Zr₂Si₂ at 2.7 Å, which ranks 0.50 J/m² behind: contact potential +0.40 eV and work of separation 1.72 J/m², with a bare work function of 4.43 eV for Zr₅Si₃ and Si–P nearest across (its joined cell's furthest atom, of Zr, moved 0.61 Å)", "in the same DFT with Zr₅Si₃ ending in Zr₂Si₂, Zr₂ at 1.8 Å, Zr₂ at 2.3 Å, Si₂ at 2.7 Å, which ranks 0.65 J/m² behind: contact potential −0.35 eV and work of separation 1.69 J/m², with a bare work function of 3.68 eV for Zr₅Si₃ and Si–P nearest across (its joined cell's furthest atom, of P, moved 0.57 Å)"], "bonding": "shortest distance across 2.66 Å (Zr–P, the film's atom first); contacts within 1.17 times their covalent radii and 0.7 Å of both atoms' shortest: Zr–P 12.4 per nm² at 2.66–3.15 Å, Zr–Y 7.8 per nm² at 2.98–3.51 Å, Si–Y 1.6 per nm² at 3.30–3.31 Å", "structure": {"cell_A": [[8.018, 0.0, 0.0], [0.0, 16.036, 0.0], [0.0, 0.0, 40.32]], "symbols": "Y P Y P Y P Y P Y P Y P Y P Y P Y P Y P Y P Y P Y P Y P Y P Y P Y P Y P Y P Y P Y P Y P Y P Y P Y P Y P Y P Y P Y P Y P Y P Y P Y P Y P Y P Y P Y P Y P Y P Y P Zr Zr Si Si Zr Zr Zr Zr Si Si Si Si Zr Zr Zr Zr Zr Zr Si Si Zr Zr Zr Zr Si Si Si Si Zr Zr Zr Zr Zr Zr Si Si Zr Zr Zr Zr Si Si Si Si Zr Zr Zr Zr Zr Zr Si Si Zr Zr Zr Zr Si Si Si Si Zr Zr Zr Zr Zr Zr Si Si Zr Zr Zr Zr Si Si Si Si Zr Zr Zr Zr Zr Zr Si Si Zr Zr Zr Zr Si Si Si Si Zr Zr Zr Zr", "substrate_atoms": 80, "positions_from_the_learned_potential_A": [[8.02, 0.0, 7.43], [2.0, 2.01, 7.32], [2.0, 2.01, 10.16], [8.01, 0.0, 10.19], [0.0, 0.0, 13.01], [2.0, 2.0, 13.01], [2.0, 2.03, 15.84], [0.02, 0.02, 15.84], [0.06, 0.23, 18.57], [1.93, 2.2, 18.75], [8.02, 4.01, 7.43], [2.0, 6.02, 7.32], [2.0, 6.02, 10.16], [8.01, 4.01, 10.19], [-0.0, 4.01, 13.01], [2.0, 6.01, 13.01], [2.0, 5.98, 15.83], [7.96, 4.01, 15.75], [7.69, 4.0, 18.39], [1.93, 5.81, 18.75], [8.02, 8.02, 7.43], [2.0, 10.03, 7.32], [2.0, 10.02, 10.16], [8.01, 8.02, 10.19], [-0.0, 8.02, 13.01], [2.0, 10.02, 13.01], [2.01, 10.05, 15.84], [0.02, 8.0, 15.84], [0.06, 7.77, 18.57], [2.09, 10.22, 18.75], [8.02, 12.03, 7.43], [2.0, 14.03, 7.32], [2.0, 14.03, 10.16], [8.01, 12.03, 10.19], [-0.0, 12.03, 13.01], [2.0, 14.03, 13.01], [2.01, 14.0, 15.84], [8.01, 12.03, 15.87], [0.03, 12.02, 18.7], [2.09, 13.83, 18.76], [4.01, 0.0, 7.43], [6.01, 2.01, 7.32], [6.01, 2.01, 10.16], [4.01, 0.0, 10.19], [4.01, -0.0, 13.01], [6.01, 2.0, 13.01], [5.96, 1.97, 15.83], [3.99, 16.02, 15.84], [3.96, 15.79, 18.57], [5.82, 1.86, 18.9], [4.01, 4.01, 7.43], [6.01, 6.02, 7.32], [6.01, 6.02, 10.16], [4.01, 4.01, 10.19], [4.01, 4.01, 13.01], [6.01, 6.01, 13.01], [5.96, 6.04, 15.84], [4.02, 4.01, 15.87], [3.98, 4.01, 18.69], [5.83, 6.14, 18.87], [4.01, 8.02, 7.43], [6.01, 10.03, 7.32], [6.01, 10.02, 10.16], [4.01, 8.02, 10.19], [4.01, 8.02, 13.01], [6.01, 10.02, 13.01], [6.07, 9.99, 15.83], [3.99, 8.04, 15.84], [3.97, 8.24, 18.57], [6.23, 9.87, 18.91], [4.01, 12.03, 7.43], [6.01, 14.03, 7.32], [6.01, 14.03, 10.16], [4.01, 12.03, 10.19], [4.01, 12.03, 13.01], [6.01, 14.03, 13.01], [6.07, 14.06, 15.84], [4.07, 12.03, 15.76], [4.36, 12.02, 18.4], [6.22, 14.17, 18.89], [4.13, 4.02, 32.99], [7.88, 1.35, 32.99], [6.89, 4.02, 33.0], [5.12, 1.35, 33.0], [0.98, 4.02, 31.34], [3.02, 1.35, 31.33], [6.0, 0.01, 30.71], [6.0, 2.68, 30.71], [0.44, 1.35, 30.37], [3.55, 4.02, 30.37], [7.58, 4.02, 28.81], [4.43, 1.35, 28.81], [2.0, 0.01, 28.43], [2.0, 2.69, 28.43], [7.02, 1.35, 27.88], [4.99, 4.02, 27.88], [0.01, 4.02, 26.11], [3.98, 1.35, 26.11], [2.88, 4.02, 26.11], [1.11, 1.35, 26.11], [5.02, 4.02, 24.37], [7.04, 1.33, 24.35], [2.0, 0.01, 23.83], [2.02, 2.69, 23.79], [4.5, 1.35, 23.4], [7.58, 4.03, 23.41], [3.68, 4.02, 21.88], [0.44, 1.28, 21.89], [6.01, 0.02, 21.36], [6.11, 2.7, 21.43], [3.01, 1.41, 21.07], [1.13, 4.02, 21.01], [4.13, 9.37, 32.99], [7.88, 6.69, 32.99], [6.89, 9.37, 33.0], [5.12, 6.69, 33.0], [0.98, 9.36, 31.34], [3.02, 6.69, 31.33], [6.0, 5.36, 30.71], [6.0, 8.03, 30.71], [0.44, 6.69, 30.37], [3.55, 9.37, 30.37], [7.58, 9.37, 28.81], [4.43, 6.69, 28.81], [2.0, 5.36, 28.43], [2.0, 8.03, 28.43], [7.02, 6.69, 27.88], [4.99, 9.37, 27.88], [0.01, 9.37, 26.11], [3.98, 6.69, 26.11], [2.88, 9.37, 26.11], [1.11, 6.69, 26.11], [4.97, 9.35, 24.35], [7.04, 6.71, 24.35], [2.02, 5.36, 23.79], [1.99, 8.03, 23.82], [4.5, 6.69, 23.4], [7.51, 9.37, 23.4], [3.55, 9.3, 21.89], [0.43, 6.76, 21.89], [6.1, 5.35, 21.41], [6.0, 8.03, 21.36], [3.0, 6.62, 21.07], [0.98, 9.43, 21.07], [4.13, 14.71, 32.99], [7.88, 12.04, 32.99], [6.89, 14.71, 33.0], [5.12, 12.04, 33.0], [0.98, 14.71, 31.34], [3.02, 12.04, 31.33], [6.0, 10.7, 30.71], [6.0, 13.37, 30.71], [0.44, 12.04, 30.37], [3.55, 14.71, 30.37], [7.58, 14.71, 28.81], [4.43, 12.04, 28.81], [2.0, 10.7, 28.43], [2.0, 13.38, 28.43], [7.02, 12.04, 27.88], [4.99, 14.71, 27.88], [0.01, 14.71, 26.11], [3.98, 12.04, 26.11], [2.88, 14.71, 26.11], [1.11, 12.04, 26.11], [4.97, 14.73, 24.35], [6.98, 12.04, 24.38], [1.97, 10.7, 23.79], [1.97, 13.38, 23.79], [4.42, 12.04, 23.41], [7.51, 14.71, 23.4], [3.56, 14.78, 21.89], [0.31, 12.04, 21.88], [5.9, 10.71, 21.43], [5.9, 13.37, 21.42], [2.86, 12.04, 21.01], [0.98, 14.64, 21.07]], "relaxed_positions_A": [[8.02, 0.0, 7.43], [2.0, 2.01, 7.32], [2.0, 2.01, 10.16], [8.01, 0.0, 10.19], [0.0, 0.0, 13.01], [2.0, 2.0, 13.01], [2.0, 2.02, 15.82], [0.01, 0.02, 15.85], [0.05, 0.2, 18.56], [1.93, 2.18, 18.79], [8.02, 4.01, 7.43], [2.0, 6.02, 7.32], [2.0, 6.02, 10.16], [8.01, 4.01, 10.19], [0.0, 4.01, 13.01], [2.0, 6.01, 13.01], [2.0, 6.0, 15.82], [7.97, 4.01, 15.77], [7.76, 4.01, 18.39], [1.93, 5.84, 18.79], [8.02, 8.02, 7.43], [2.0, 10.03, 7.32], [2.0, 10.02, 10.16], [8.01, 8.02, 10.19], [0.0, 8.02, 13.01], [2.0, 10.02, 13.01], [2.01, 10.04, 15.82], [0.02, 8.0, 15.85], [0.05, 7.81, 18.57], [2.08, 10.2, 18.79], [8.02, 12.03, 7.43], [2.0, 14.03, 7.32], [2.0, 14.03, 10.16], [8.01, 12.03, 10.19], [0.0, 12.03, 13.01], [2.0, 14.03, 13.01], [2.01, 14.01, 15.82], [8.02, 12.03, 15.87], [0.04, 12.03, 18.64], [2.08, 13.86, 18.79], [4.01, 0.0, 7.43], [6.01, 2.01, 7.32], [6.01, 2.01, 10.16], [4.01, 0.0, 10.19], [4.01, 0.0, 13.01], [6.01, 2.0, 13.01], [5.97, 1.98, 15.81], [3.99, 16.02, 15.85], [3.96, 15.84, 18.57], [5.85, 1.9, 18.9], [4.01, 4.01, 7.43], [6.01, 6.02, 7.32], [6.01, 6.02, 10.16], [4.01, 4.01, 10.19], [4.01, 4.01, 13.01], [6.01, 6.01, 13.01], [5.97, 6.04, 15.81], [4.01, 4.01, 15.87], [3.97, 4.01, 18.64], [5.85, 6.12, 18.89], [4.01, 8.02, 7.43], [6.01, 10.03, 7.32], [6.01, 10.02, 10.16], [4.01, 8.02, 10.19], [4.01, 8.02, 13.01], [6.01, 10.02, 13.01], [6.06, 10.0, 15.81], [4.0, 8.03, 15.85], [3.96, 8.21, 18.57], [6.19, 9.91, 18.92], [4.01, 12.03, 7.43], [6.01, 14.03, 7.32], [6.01, 14.03, 10.16], [4.01, 12.03, 10.19], [4.01, 12.03, 13.01], [6.01, 14.03, 13.01], [6.06, 14.06, 15.81], [4.06, 12.03, 15.77], [4.27, 12.03, 18.39], [6.18, 14.14, 18.91], [4.13, 4.02, 33.03], [7.88, 1.35, 33.03], [6.89, 4.02, 33.04], [5.12, 1.35, 33.04], [0.98, 4.02, 31.38], [3.02, 1.35, 31.37], [6.0, 0.01, 30.75], [6.01, 2.68, 30.75], [0.44, 1.34, 30.41], [3.55, 4.02, 30.41], [7.58, 4.02, 28.85], [4.44, 1.35, 28.85], [2.0, 0.01, 28.47], [2.0, 2.68, 28.47], [7.02, 1.35, 27.92], [4.99, 4.02, 27.91], [0.01, 4.02, 26.15], [3.98, 1.34, 26.15], [2.88, 4.02, 26.15], [1.11, 1.35, 26.15], [5.04, 4.02, 24.43], [7.03, 1.34, 24.4], [2.0, 0.01, 23.85], [2.03, 2.69, 23.82], [4.5, 1.35, 23.45], [7.59, 4.02, 23.44], [3.69, 4.02, 21.93], [0.43, 1.3, 21.92], [6.01, 0.01, 21.39], [6.12, 2.69, 21.44], [3.01, 1.39, 21.1], [1.15, 4.02, 21.02], [4.13, 9.36, 33.03], [7.88, 6.69, 33.03], [6.89, 9.36, 33.04], [5.12, 6.69, 33.04], [0.98, 9.36, 31.38], [3.02, 6.69, 31.37], [6.0, 5.35, 30.75], [6.01, 8.03, 30.75], [0.44, 6.69, 30.41], [3.55, 9.36, 30.41], [7.58, 9.37, 28.85], [4.44, 6.69, 28.85], [2.0, 5.36, 28.47], [2.0, 8.03, 28.47], [7.02, 6.69, 27.92], [4.99, 9.36, 27.91], [0.01, 9.36, 26.15], [3.98, 6.69, 26.15], [2.88, 9.37, 26.15], [1.11, 6.69, 26.15], [4.98, 9.36, 24.4], [7.03, 6.7, 24.4], [2.03, 5.35, 23.82], [2.0, 8.03, 23.85], [4.5, 6.69, 23.45], [7.51, 9.36, 23.45], [3.56, 9.32, 21.91], [0.43, 6.73, 21.92], [6.11, 5.35, 21.43], [6.01, 8.03, 21.39], [3.0, 6.64, 21.1], [0.98, 9.41, 21.1], [4.13, 14.71, 33.03], [7.88, 12.04, 33.03], [6.89, 14.71, 33.04], [5.12, 12.04, 33.04], [0.98, 14.71, 31.38], [3.02, 12.04, 31.37], [6.0, 10.7, 30.75], [6.01, 13.37, 30.75], [0.44, 12.03, 30.41], [3.55, 14.71, 30.41], [7.58, 14.71, 28.85], [4.44, 12.04, 28.85], [2.0, 10.7, 28.47], [2.0, 13.37, 28.47], [7.02, 12.04, 27.92], [4.99, 14.71, 27.91], [0.01, 14.71, 26.15], [3.98, 12.04, 26.15], [2.88, 14.71, 26.15], [1.11, 12.04, 26.15], [4.98, 14.72, 24.4], [6.97, 12.04, 24.44], [1.96, 10.7, 23.82], [1.96, 13.37, 23.82], [4.42, 12.04, 23.45], [7.51, 14.71, 23.45], [3.56, 14.75, 21.91], [0.3, 12.04, 21.94], [5.9, 10.71, 21.44], [5.9, 13.37, 21.44], [2.84, 12.04, 21.01], [0.99, 14.66, 21.1]], "largest_force_eV_per_A": 0.014}, "notes_on_the_results": {"warnings": ["YP has few states at its Fermi level, which its faces, strain or doping can therefore move, and it's calculated without spin–orbit coupling. On this k-mesh its slab shows a gap of 0.14 eV, within which that level is unsure, and the standard errors allow half of it."]}, "run_times": ["structure search with the learned potential PET-MAD and D3 (176 atoms): 293 s on 16 vCPUs (AMD EPYC).", "r²SCAN+rVV10 relaxation of a slab in our DFT code, 7 runs (80 to 176 atoms): 32 to 1,005 s each on 16 vCPUs (Intel Xeon).", "r²SCAN+rVV10 single point of a slab in our DFT code, 3 runs (176 atoms): 320 to 673 s each on 60 vCPUs (AMD EPYC, Intel Xeon).", "r²SCAN+rVV10 single point of a slab in our DFT code, 4 runs (80 to 96 atoms): 132 to 372 s each on 16 vCPUs (Intel Xeon)."]}